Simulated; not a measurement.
{"formula": "La2MgCu3Zn4", "space_group": "P-4m2", "property": "optical response and colour of a metal", "method": {"name": "r²SCAN", "program": "dft", "known_error": "In our tests on 21 metals, its reflectance near 633 nm missed the measured one by 4 percentage points in the median, but by 19 to 28 in copper, TiN and AuAl₂, and in an earlier test by 38 in VN."}, "notes": ["The spectrum is that of independent particles, without local fields or spin–orbit coupling. The free electrons' damping isn't calculated, but taken as 0.1 eV. The transitions between bands are smeared by 0.1 eV, and their lifetimes, which would smooth peaks and dips, are left out.", "A reflectance is a flat surface's at normal incidence, and the colour is that of its mirror reflection in daylight. They and ε are means over polarisations. The film is free-standing and has that mean ε, and the sunlight is AM1.5G. The sphere is far smaller than the wavelength, and a value for a range is a mean over photon energy. The dip is the lowest clear local minimum from 390 to 750 nm, and its place is only rough.", "r²SCAN puts the filled d bands of Cu too high, so any transitions from them begin too low, in a true metal by some tenths of an eV. r²SCAN misplaces the f levels of La, so the transitions from or to them are unreliable.", "The lowest plasmon is taken as the first energy at which ε₁ rises through zero with an ε₂ under 2, or under 5 if that zero is sharp. The strongest peak of energy loss can lie far higher. Over 8 eV ε₁ often grazes zero, so the plasmon can be many eV wide, and another zero could have counted. Its energy hasn't been tested against measurement."], "structure": {"cell": {"a": 4.12, "c": 11.294}, "sites": [["La", "2g", 0, 0.5, 0.2677], ["Mg", "1a", 0, 0, 0], ["Cu", "1b", 0.5, 0.5, 0], ["Cu", "2g", 0, 0.5, 0.6278], ["Zn", "1c", 0.5, 0.5, 0.5], ["Zn", "1d", 0, 0, 0.5], ["Zn", "2g", 0, 0.5, 0.8521]], "relaxed_in": "r²SCAN", "starting_structure": "a calculated one from the Alexandria database"}, "values": {"unscreened_plasma_energy_of_free_electrons_eV": 5.01, "least_unscreened_plasma_energy_over_polarisations_eV": 4.33, "polarisation_of_plasmon_and_onset": "across c", "lowest_plasmon_eV": 12.19, "interband_onset_eV": null, "reflectance_percent": {"450 nm": 58, "550 nm": 61, "633 nm": 61, "650 nm": 62}, "permittivity_at_633_nm": {"ε1": -7.2, "ε2": 12}, "dip_in_reflectance": {"wavelength_nm": 390, "reflectance_percent": 45}, "interband_ε2": {"0.5 eV": 112, "0.75 eV": 54, "1 eV": 31, "1.25 eV": 20, "1.5 eV": 14, "2 eV": 12, "3 eV": 7.0, "5 eV": 4.8}, "plasmonic_quality_−ε1/ε2_at_633_nm": 0.59, "colour_CIELAB": {"L*": 82, "a*": -1, "b*": 3, "C*": 3}, "sunlight_absorbed_by_an_opaque_piece_percent": 30, "daylight_through_a_10_nm_film_percent": 32, "width_of_hyperbolic_range_eV": 0.0, "absorption_of_a_small_sphere_in_water_um2_per_um3": {"400 to 700 nm": 25, "700 to 1350 nm": 4.4}, "mean_interband_ε2_from_800_to_2500_nm": 40}, "ground_state": {"method": "r²SCAN", "program": "dft", "energy_above_hull_meV_per_atom": 70, "magnetic_order": "none"}, "notes_on_the_results": {"notes": ["The free electrons' plasma energy is 5.01 eV (5.3 across c and 4.3 along c). The plasmon is given for light polarised across c, where the crystal conducts best. With the transitions between bands, the lowest plasmon lies at 12.19 eV, where that polarisation's ε₁ rises through zero and ε₂, with the free electrons' part, is 0.64.", "Up to 8 eV, the mean ε₂ of the transitions between bands has a local peak of 9.0 at 3.4 eV. For light polarised across c, the ε₂ of the transitions between bands is already over 1 at 0.3 eV, the lowest energy that is looked at, so no onset is given. A clear window, in which it stays under 1 just above the plasmon, is looked for only where the plasmon lies under 5 eV.", "At 633 nm, by axis, ε is −9.6 + 12i across c and −2.3 + 13i along c. Depending on the polarisation, it reflects 66% across c and 50% along c, a contrast of 16 points.", "The absorption of a small sphere of it in water has no strong, clear peak between 0.5 and 5 eV, but rises to 101 μm² per μm³ by 5 eV. The sphere's plasmon needs ε₁ near −3.5 and a small ε₂."]}, "run_times": {"this_property": ["r²SCAN single point with independent-particle optics (10 atoms, 324 k-points, 162-point k-mesh for the optics, 153 bands, k·p interpolation between the k-points): 1.9 min on 4 vCPUs (AMD EPYC)."]}}